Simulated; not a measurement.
{"formula": "Pd3Cu2Au4", "space_group": "C2/m", "property": "Mössbauer parameters", "of": {"nucleus": "197Au"}, "method": {"name": "r²SCAN", "program": "dft", "known_error": "Those of linear gold(I) were 11 to 38% too small, and those of square-planar gold(III) up to 1.9 mm/s off, most of all where the measured one is near zero."}, "notes": ["Spin–orbit coupling is left out, which can move the gradients at and beside Au. In our tests it moved some heavy elements' by next to nothing, and Bi's in Bi₂Se₃ by over half.", "Where the asymmetry is near 1, the signs and Vzz's axis say little."], "structure": {"cell": {"a": 11.952, "b": 3.973, "c": 6.154, "beta": 108.91}, "sites": [["Pd", "2a", 0, 0, 0], ["Pd", "4i", 0.1164, 0, 0.681], ["Cu", "4i", 0.3344, 0, 0.0014], ["Au", "4i", 0.2226, 0, 0.3132], ["Au", "4i", 0.4473, 0, 0.6737]], "relaxed_in": "r²SCAN", "starting_structure": "a calculated one from the Alexandria database"}, "values": {"sites": {"Au1": {"isomer_shift_mm_per_s": null, "quadrupole_splitting_mm_per_s": -0.51, "Vzz_1e21_V_per_m2": -4.68, "asymmetry": 0.42, "Vzz_axis": "at 51° to its shortest bond (to Cu)"}, "Au2": {"isomer_shift_mm_per_s": null, "quadrupole_splitting_mm_per_s": 0.42, "Vzz_1e21_V_per_m2": 3.54, "asymmetry": 0.87, "Vzz_axis": "along a"}}}, "ground_state": {"method": "r²SCAN", "program": "dft", "energy_above_hull_meV_per_atom": 18, "magnetic_order": "none"}, "notes_on_the_results": {"notes": ["The parameters are for atoms at rest. Velocities are for the γ ray of 77.3 keV. The splitting has the sign of eQVzz, for the ground level's tabulated quadrupole moment Q of +547 mb (Stone, IAEA, INDC(NDS)-0833, 2021). A site's number counts its element's sites in the structure's order.", "At Au1 the isomer shift comes out as +0.80 mm/s.", "At Au2 the isomer shift comes out as +0.71 mm/s.", "By Löwdin's projections in the DFT code, Au1's d orbitals hold 9.75 electrons, and dxy + dx²−y² − (dxz + dyz)/2 − dz² is +0.01, with z along the axis of Vzz; Au2's d orbitals hold 9.74 electrons, and dxy + dx²−y² − (dxz + dyz)/2 − dz² is +0.01, with z along the axis of Vzz. These counts move charge from anions to cations, so they compare only between sites with like neighbours, and to about 0.03 electron. A positive imbalance makes Vzz more positive, but uneven p orbitals, which aren't counted, often outweigh it.", "The isomer shift is against a source in Pt, from the density at the nucleus by a straight line that is fitted to the measured shifts of 12 sites. It misses those by nearly a fifth of their range, so the shift isn't given as a value."]}, "run_times": {"this_property": ["r²SCAN single point with electric field gradients (9 atoms, 3,087 k-points): 82 s on 16 vCPUs (Intel Xeon).", "r²SCAN single point with electric field gradients on a coarser k-mesh as a check (9 atoms, 1,617 k-points): 30 s on 16 vCPUs (Intel Xeon).", "r²SCAN single point (9 atoms, 720 k-points): 22 s on 16 vCPUs (AMD EPYC).", "Together these used 36 vCPU-minutes."]}}